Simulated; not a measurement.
{"step": "AlH(EtCp)* → AlH* + (EtCp)*", "abbreviations": {"EtCp": "ethylcyclopentadienyl, C7H9"}, "face": "RuAl(110)", "about": "Part of a network of reactions for the thermal atomic layer deposition of RuAl on itself. The slab was cut from the crystal at rev-vdW-DF2's lattice (a = 2.993 Å), and is 6.3 Å thick, with its lowest 50% of atoms held and Al and Ru outermost. In rev-vdW-DF2 its surface energy is 42% above that of the lowest face that was tried, (100), at chemical potentials midway between those of the film's equilibria with its two neighbouring solids. In rev-vdW-DF2's tests of this slab with Cl, CO and an adatom, a finer k-mesh than the energies' moved an energy of adsorption by up to 0.007 eV (0.4%), a wider cell (where the site was the same) by 0.01 eV (0.6%), and more held layers by 0.05 eV (2.7%), where the percentages are of those energies' mean size. The clean slab has no moment in rev-vdW-DF2, but r²SCAN+rVV10 has a magnetic state that is 1 meV an atom lower, which isn't used.", "method": "Plane-wave PAW DFT in our DFT code. rev-vdW-DF2 made the structures and vibrations, from starts that learned potentials proposed, and r²SCAN+rVV10, optB88-vdW and RPBE are single points on those structures. optB88-vdW is close kin to rev-vdW-DF2, so their agreement shows little, and RPBE has no dispersion, so it binds large fragments too weakly. A star marks what is adsorbed. Each fragment is alone in its cell on a clean face, where a film that grows is crowded and rough. Energies are electronic, with no zero-point energy unless they say so. The slab is Al32Ru32, with its lowest 32 atoms held, in a cell of 1.01 nm² by 25 Å, with a dipole correction. Its k-mesh is 2×2 shifted for structures and 3×3 for energies, which are extrapolated from a Gaussian smearing of 0.2 eV. Each energy had a search for lower electronic states. rev-vdW-DF2's also tested for a magnet, and the other methods have spin only where it found one. Wavenumbers are with the slab held still, so by the reduced mass the stretch of a bond to one of its atoms is too low, by up to about half where that atom is much the lighter. Reactants and products are each at their lowest found, and apart, from runs that aren't among those timed here. Atoms count as bonded within 1.22 times the sum of their covalent radii plus 0.1 Å, and hollows of different stacking aren't told apart.", "search": "The learned potential PET-MAD began 32 scans, and refined the lowest, which it also tried at 24 other places. Another learned potential climbed from 32 copies of the lowest tops. DFT tried 4 of the lowest paths, and a lower one may exist. Moves between sites and conformers are taken to be faster than the step. One calculator jumped between all these structures, which is the likely cause of any warning on its trajectory's energy.", "known_errors": ["Against 15 barriers of small molecules on Ru, Rh, Ir and NiAl, derived from measurements (three are those of functionals that match molecular beams, one of them RPBE), the mean absolute error was 0.41 eV (46% of the mean size) in rev-vdW-DF2, 0.50 (55%) in r²SCAN+rVV10, 0.35 (39%) in optB88-vdW and 0.16 (18%) in RPBE. On average rev-vdW-DF2 put the 7 from the gas 0.56 eV (77%) too low, the 5 splittings on the surface 0.29 eV (31%) too low and the 3 recombinations 0.28 eV (22%) too high. In rev-vdW-DF2, 29 differences between them of over 0.2 eV (0.87 on average) were 58% off, and 86% had the right sign. So rev-vdW-DF2 missed our pass mark (0.2 eV and 25%, with differences under 50% off and 85% right in sign). RPBE met it. Trends between faces are barely tested. No measured case had a halogen, a precursor or a large ligand, or was on Mo or a silicide.", "In all 26 whole reactions that were checked against tabulated enthalpies (of metal halides, carbonyls and RuO₄), all four methods put the way from the gaseous precursor to the film too far uphill, by a mean 1.6 to 1.9 eV a molecule (47% to 57% of the mean size). Their spread doesn't show this error, and how it's shared among the steps is unknown.", "A random 162 steps were searched again on PET-MAD alone, about three times as hard and from another seed. In rev-vdW-DF2 its top was over 0.1 eV lower (about 14% of a typical barrier) in 24, and that much higher in 11. Only 10 of the lower ones were converged saddles that lead to the products, and those were at most 0.5 eV lower.", "As a test of the program alone, VASP made r²SCAN+rVV10 single points on the same structures for 1099 steps of smaller fragments without spin. Its barriers differed from our DFT code's by a mean 0.004 eV (0.6% of their mean size), and by at most 0.03."], "outcome": "The top is a saddle that was converged on DFT's forces, with a negative curvature along its mode. DFT relaxations from its two sides gave the structures before and after it. Those could stop at 0.05 eV/Å, so either may be a shelf and no true minimum.", "top_above_the_reactants_eV": {"rev-vdW-DF2": 0.56, "r²SCAN+rVV10": 0.62, "optB88-vdW": 0.56, "RPBE": 0.4, "range": "0.22 eV, 41% of their mean size (0.06 eV without RPBE)"}, "reaction_energy_eV": {"rev-vdW-DF2": -0.09, "r²SCAN+rVV10": -0.19, "optB88-vdW": -0.02, "RPBE": -0.11, "range": "0.17 eV, 166% of their mean size (0.17 eV without RPBE)", "signs": "too near zero to tell"}, "rates": {"about": "By transition-state theory, at kT/h over the highest in free energy of the top and the two sides, with no tunnelling, diffusion or count of equivalent paths. Where two fragments meet, a constant is per site, and is to be multiplied by both coverages. The adsorbate's atoms vibrate harmonically on a rigid slab, with imaginary modes and those under 50 cm⁻¹ raised to that, which understates the entropy of what is loosely bound.", "°C": [200, 300, 400], "forward": {"rev-vdW-DF2_zero_point_change_to_the_top_eV": -0.02, "rev-vdW-DF2_prefactor_over_the_top_at_300_°C_per_s": "7.9e+13", "log10_rate_constant_per_s": {"rev-vdW-DF2": [8.1, 9.2, 10.0], "r²SCAN+rVV10": [7.4, 8.6, 9.5], "optB88-vdW": [8.1, 9.2, 9.9], "RPBE": [9.8, 10.5, 11.1], "range": [2.4, 1.9, 1.6], "range_without_RPBE": [0.7, 0.6, 0.5]}}, "backward": {"rev-vdW-DF2_zero_point_change_to_the_top_eV": -0.02, "rev-vdW-DF2_prefactor_over_the_top_at_300_°C_per_s": "4.2e+13", "log10_rate_constant_per_s": {"rev-vdW-DF2": [6.9, 8.1, 9.0], "r²SCAN+rVV10": [5.1, 6.7, 7.8], "optB88-vdW": [7.6, 8.7, 9.5], "RPBE": [8.3, 9.3, 10.0], "range": [3.2, 2.6, 2.2], "range_without_RPBE": [2.5, 2.0, 1.7]}}}, "in_rev-vdW-DF2": {"apart": {"AlH(EtCp)*": "Al to 1 Al and 2 Ru; C to 1 Ru (×4); H to 1 Ru", "AlH*": "Al to 2 Al and 2 Ru; H to 1 Ru", "(EtCp)*": "C to 1 Ru (×3); C to 1 Al and 1 Ru (×2)"}, "along_the_path": {"before": {"eV_against_the_top_on_the_structures_mesh": -0.43, "parting_Al1–C10_Å": 2.06, "bonded": "Al to 1 Al and 2 Ru; C to 1 Ru (×4); H to 1 Ru"}, "top": {"eV_against_the_top_on_the_structures_mesh": 0.0, "parting_Al1–C10_Å": 2.71, "bonded": "Al to 2 Al and 2 Ru; C to 1 Ru (×4); H to 1 Ru"}, "after": {"eV_against_the_top_on_the_structures_mesh": -0.66, "parting_Al1–C10_Å": 3.49, "bonded": "Al to 2 Al and 2 Ru; C to 1 Ru (×4); C to 1 Al and 1 Ru; H to 1 Ru"}}, "at_the_top": {"bonds_to_the_slab_Å": {"Al1–Ru(s)": [2.38, 2.42], "Al1–Al(s)": [2.67, 2.96], "C9–Ru(s)": [2.35], "C12–Ru(s)": [2.35], "C14–Ru(s)": [2.24], "C16–Ru(s)": [2.25], "H18–Ru(s)": [1.69]}, "own_bonds_Å": {"C2–C6": 1.54, "C6–C9": 1.51, "C9–C10": 1.46, "C10–C12": 1.46, "C12–C14": 1.44, "C9–C16": 1.45, "C14–C16": 1.49, "Al1–H18": 1.95}, "bader_charge_e": 0.16, "bader_charges_e": {"Al1": 1.22, "C2": 0.03, "C6": 0.07, "C9": -0.09, "C10": -0.26, "C12": -0.12, "C14": -0.17, "C16": -0.19}, "work_function_eV": {"clean": 4.91, "with_it": 4.04}, "d_band_centre_of_the_bonded_atoms_when_clean_eV": -0.83, "largest_move_of_a_slab_atom_Å": 0.16, "wavenumbers_cm-1": "227i 47 78 90 101 122 146 198 201 226 263 290 316 334 396 486 549 591 610 617 735 757 772 803 848 874 933 937 961 1012 1024 1028 1129 1175 1228 1268 1278 1302 1324 1352 1371 1420 1441 1449 1625 2913 2937 2947 3004 3007 3008 3043 3063 3111", "structure_Å": "Al1 0.00 0.00 1.81; C2 -1.34 3.90 4.64; H3 -0.64 4.58 5.16; H4 -2.36 4.23 4.88; H5 -1.20 2.89 5.06; C6 -1.09 3.93 3.13; H7 -0.05 3.62 2.92; H8 -1.18 4.96 2.75; C9 -2.06 3.04 2.38; C10 -2.05 1.59 2.57; H11 -1.44 1.17 3.38; C12 -3.39 1.08 2.34; H13 -3.72 0.12 2.75; C14 -4.27 2.19 2.11; H15 -5.29 2.21 2.50; C16 -3.42 3.42 2.10; H17 -3.82 4.37 2.48; H18 0.99 1.67 1.68; Al(s) -1.55 1.16 -0.04; Al(s) 1.93 -1.30 -0.02; Ru(s) -0.68 -1.37 0.00; Ru(s) 1.14 1.22 0.05; Ru(s) -2.38 3.61 0.12; Ru(s) -4.14 1.16 0.12"}}, "notes_on_the_results": {"doubts": ["AlH(EtCp)* has a ring that lies on the slab, and holds its Al by only one carbon, so it's well on the way to splitting."]}, "run_times": ["a search for a fragment's poses with the learned potential PET-MAD (82 atoms): 862 s on 16 vCPUs (AMD EPYC).", "a search for a step's saddles with the learned potential PET-MAD (82 atoms): 2,216 s on 16 vCPUs (Intel Xeon).", "rev-vdW-DF2 search for a saddle and its ends in our DFT code, with the learned potential PET-MAD choosing the steps, 2 runs (82 atoms): 489 to 758 s each on 16 vCPUs (AMD EPYC, Intel Xeon).", "rev-vdW-DF2 relaxation of a slab in our DFT code (64 atoms): 22 s on 16 vCPUs (AMD EPYC).", "rev-vdW-DF2 single point on a slab in our DFT code, with a search for lower electronic states, 3 runs (64 to 82 atoms): 15 to 615 s each on 16 vCPUs (AMD EPYC, Intel Xeon).", "r²SCAN+rVV10 single point on a slab in our DFT code, with a search for lower electronic states, 2 runs (64 to 82 atoms): 202 to 222 s each on 16 vCPUs (Intel Xeon).", "optB88-vdW single point on a slab in our DFT code, with a search for lower electronic states, 2 runs (64 to 82 atoms): 29 to 43 s each on 16 vCPUs (AMD EPYC).", "RPBE single point on a slab in our DFT code, with a search for lower electronic states, 2 runs (64 to 82 atoms): 24 to 29 s each on 16 vCPUs (AMD EPYC).", "searches for saddles and their ends with a learned potential, and not DFT (82 atoms): 31 s on one shared H100.", "rev-vdW-DF2 force constants of an adsorbate by finite differences in our DFT code, 3 runs (82 atoms): 603 to 977 s each on 16 vCPUs (AMD EPYC, Intel Xeon)."]}